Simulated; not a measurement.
{"formula": "U3Ni2P4", "space_group": "C2/m", "property": "Bader charges", "method": {"name": "r²SCAN, with Bader's analysis of the density", "program": "our DFT code", "known_error": "In our tests on over 100 crystals, our DFT code's and VASP's mean charges of an element differed by 0.01 e in the median, and by about 0.3 e at most, in perchlorates, where our DFT code's match a calculation with all the electrons."}, "notes": ["Sites are numbered by element in the order of the structure's list, and are given only where an element's atoms differ by 0.05 e or more.", "A Bader charge is not an oxidation state: in a salt it's usually smaller, and in an alloy it also counts how the atoms share the space.", "Our own script averages the atoms' charges, and gives any maximum of the density on a bond between two like atoms of a non-metal or metalloid to those atoms.", "Electrons between the atoms, as in an electride, count as an atom's unless the density has a maximum there.", "The values leave out spin–orbit coupling.", "The remaining notes are on the crystal's structure and ground state.", "A partly filled 5f shell has several states in r²SCAN, and a calculation can end in one that is up to 0.1 eV per atom above the lowest, with another gap and another ranking of the magnetic orders. In our tests, r²SCAN's volumes for metals with moments on uranium ran from 4% too small to 7% too large.", "DFT can miss strong correlation in the 5f bands of uranium, so the real states at the Fermi level may be quite different.", "r²SCAN can give a metal moments that are too large, or that the real one lacks, and can choose the wrong order."], "caution": "The crystal's structure or ground state is in some doubt; see the notes after the results.", "values": {"mean_charges_e": {"U": 1.58, "Ni": 0.04, "P": -1.21}, "charges_of_unlike_sites_e": {"U1": 1.63, "U2": 1.56, "P1": -1.11, "P2": -1.3}, "mean_basin_volumes_Å3": {"U": 19.8, "Ni": 11.9, "P": 19.4}}, "structure": {"cell": {"a": 12.371, "b": 3.764, "c": 8.223, "beta": 122.8}, "sites": [["U", "2a", 0, 0, 0], ["U", "4i", 0.3813, 0, 0.2868], ["Ni", "4i", 0.3148, 0, 0.6239], ["P", "4i", 0.0937, 0, 0.3971], ["P", "4i", 0.3139, 0, 0.8971]], "relaxed_in": "r²SCAN", "starting_structure": "a calculated one from the Alexandria database"}, "ground_state": {"method": "r²SCAN", "program": "our DFT code", "energy_above_hull_meV_per_atom": 86, "magnetic_order": "ferromagnetic", "kind_of_order_is_decided_in_this_method": false}, "notes_on_the_results": {"notes": ["The remaining notes are on the crystal's structure and ground state.", "The ground state's moments on uranium are the spins alone, without the orbital moments that spin–orbit coupling brings. The real moments on uranium, and their order, may be quite different, and in many such metals they vanish.", "The magnetic order is undecided, since the lowest states are too close to rank with confidence."]}, "run_times": {"this_property": ["Our DFT code, r²SCAN single point with Bader charges (9 atoms, 540 k-points, spin-polarised): 93 s on 16 vCPUs (Intel Xeon)."]}}